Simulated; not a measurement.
{"formula": "FeRh5Ga2", "space_group": "I4/mmm", "property": "electric field gradients and quadrupole couplings", "method": {"name": "r²SCAN", "program": "dft", "known_error": "In our tests on 74 crystals, none a known magnet or with a U, 83 quadrupole couplings lay typically 10% from the measured ones, but small ones can be far off, and in four salts with nearly degenerate d orbitals Fe's Mössbauer splittings were mostly 1.6 to 3 times too large."}, "notes": ["The gradients are for atoms at rest. Vzz is the tensor's principal value of largest size. A coupling is the size of eQVzz/h, for the isotope's tabulated quadrupole moment Q (Stone, IAEA, INDC(NDS)-0833, 2021). A site's number counts its element's sites in the structure's order.", "The gradients are those of the magnetic state, whose order, uneven filling of the orbitals or slight distortion can give a site a gradient or an asymmetry that the structure's symmetry forbids. Where it makes a site's atoms differ, the largest is given. An NQR line leaves out the hyperfine field of that order, which would split it.", "The remaining notes are on the crystal's structure and ground state.", "r²SCAN puts the magnetic metals Cr, Fe and Co too low in energy beside many of their compounds, so one that has been made can seem unstable, most of all where that element is among its competing phases.", "r²SCAN can give a metal moments that are too large, or that the real one lacks, and can choose the wrong order."], "caution": "Some of these results are doubtful; see the notes after them.", "structure": {"cell": {"a": 3.991, "c": 13.653}, "sites": [["Fe", "2a", 0, 0, 0], ["Rh", "2b", 0, 0, 0.5], ["Rh", "8g", 0, 0.5, 0.1311], ["Ga", "4e", 0, 0, 0.2491]], "relaxed_in": "r²SCAN", "starting_structure": "a calculated one from the Alexandria database"}, "values": {"sites": {"Fe": {"Vzz_1e21_V_per_m2": -0.91, "asymmetry": 0.0}, "Rh1": {"Vzz_1e21_V_per_m2": -1.35, "asymmetry": 0.0}, "Rh2": {"Vzz_1e21_V_per_m2": 2.44, "asymmetry": 0.51}, "Ga": {"Vzz_1e21_V_per_m2": -3.21, "asymmetry": 0.0, "Vzz_axis": "along c", "isotope": "69Ga", "quadrupole_coupling_size_MHz": 13.3, "highest_NQR_line_MHz": 6.64}}}, "ground_state": {"method": "r²SCAN", "program": "dft", "energy_above_hull_meV_per_atom": 77, "magnetic_order": "ferromagnetic", "kind_of_order_is_decided_in_this_method": false}, "notes_on_the_results": {"notes": ["By Löwdin's projections, Ga's p orbital along the axis of Vzz holds 0.84 electrons, and the two across it 0.71 each on average. These counts move charge from anions to cations, so they compare only between sites with like neighbours, and to about 0.03 electron. In our tests an imbalance of under 0.2 electron followed the gradient poorly.", "At Fe, Rh1 and Rh2, a coarser mesh of k-points may change the gradient by up to a quarter, or by 0.04 × 10²¹ V/m² where it is small.", "The remaining notes are on the crystal's structure and ground state.", "The magnetic order is undecided, since the lowest states are too close to rank with confidence."]}, "run_times": {"this_property": ["r²SCAN single point with electric field gradients, 2 runs (8 atoms, spin-polarised): 36 s (1,728 k-points) and 77 s (3,888 k-points) on 16 vCPUs (Intel Xeon).", "r²SCAN single point (8 atoms, 784 k-points, spin-polarised): 2.1 min on 4 vCPUs (Intel Xeon).", "Together these used 39 vCPU-minutes."]}}